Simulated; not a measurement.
{"material": "amorphous Sn₀.₇Zr₀.₃O₂ on Si", "family": "amorphous insulators on silicon, germanium and other cubic channels", "design": {"channel": "Si", "host": "Sn", "guest": "Zr", "share": 0.3, "nitrogen": 0}, "what": "one periodic stack of amorphous Sn₀.₇Zr₀.₃O₂ and Si(001), with two interfaces", "formula": "Sn28Zr12O96Si88", "method": "A stack is periodic, with two abrupt interfaces on Si(001), and has no native oxide, interlayer, hydrogen or fixed charge. The insulator has just enough extra anions to take the electrons of the faces' cut bonds. The insulator was melted and quenched between the faces by the learned potential PET-MAD, with every mass set to 25 u, under restraints that keep the channel whole, its back bonds free of anions, the anions apart and the film unpolarised. Then r²SCAN relaxed it for up to about eight steps at one k-point, with the channel's inner planes held, and lined up the two sides by the potentials at their atoms. The insulator's edges are medians over 6 cells of the glass alone, which PET-MAD quenched and r²SCAN relaxed. They are from PBE0 with 1/ε∞ of exact exchange, in one snapshot of PET-MAD's zero-point and 300 K vibrations. The channel's edges are HSE06's at r²SCAN's lattice, with the valence edge raised as spin–orbit coupling raises r²SCAN's. The code is our DFT code, but for the channel's lattice and spin–orbit shift and the glass's ε∞, which are VASP's.", "check_against_measurements": {"summary": "This method failed its check, against internal photoemission from one group on 12 channels and photoemission from seven groups on silicon. Between channels, a change in the insulator's conduction edge over the channel's valence edge was 0.68 eV off (root mean square), where 0.5 was allowed and predicting no change gives 0.70. A change of insulator was 0.69 eV off for electrons, against 0.64, and 0.87 for holes, against 0.92. Without silica, both were about twice as far off as predicting no change. Against internal photoemission, the conduction edges of insulators other than silica lay 0.5 eV too low on silicon, on average, and 0.5 eV too high on germanium. Barriers for holes were 0.7 eV too high on average, and Al₂O₃'s and HfO₂'s on silicon 0.9 to 2.3 eV too high. Nine of the alloy channels weren't compared, SiGe among them. The channel's gap, which the barrier for electrons subtracts, is unchecked, as are the density, the permittivity and the bonds.", "properties": {}}, "caveats": ["The potential feels no long-range field, and it sets where the ions near the interface end up, and so the interface's dipole. Melting eight pairs again in r²SCAN moved their mean barriers by up to 0.7 eV, and the standard errors leave that out.", "A stack has a gap if r²SCAN gives it over 0.3 eV at its one k-point. The others are averaged in, and the mean is unsound if they are the majority.", "By our own rule, a cell is partly crystallised if its cations' strongest Bragg peak is over half a perfect crystal's. Glassy ones have 0.15 to 0.4 of it, and some lie between.", "The hybrid's gaps of these glasses can miss those of real films by about 2 eV either way. Silica's is 9.9 eV against a measured 8.9 (Afanas'ev and Stesmans, 2000)."], "this_stack": {"electron_barrier_ev": null, "hole_barrier_ev": null, "r2scan_gap_at_one_k_point_ev": 0.21}, "mean_of_all_stacks": {"electron_barrier_ev": null, "hole_barrier_ev": null, "percent_with_a_gap": 10.0}, "partly_crystallised": false, "strongest_bragg_peak_of_the_cations": 0.388, "mean_atom_of_the_channel_faces": {"bonds_to_insulator_anions": 2.125, "bonds_to_insulator_cations": 0.0, "bonds_along_the_face": 0.0, "share_with_under_four_bonds": 0.0}, "largest_force_left_ev_angstrom": 0.051, "quench_ps": 14.4, "structure_from_learned_potential": {"lattice_angstrom": [[10.88, 0.0, 0.0], [0.0, 10.88, 0.0], [0.0, 0.0, 31.52]], "sites_fractional": [["Si", 0.9871, 0.9561, 0.4357], ["Si", 0.2645, 0.2803, 0.431], ["Si", 0.9995, 0.5269, 0.4301], ["Si", 0.2136, 0.7275, 0.4369], ["Si", 0.515, 0.018, 0.4293], ["Si", 0.7424, 0.2077, 0.4354], ["Si", 0.4529, 0.4992, 0.444], ["Si", 0.7671, 0.7662, 0.428], ["Si", 0.1155, 0.3804, 0.3895], ["Si", 0.3684, 0.1277, 0.3897], ["Si", 0.1249, 0.8678, 0.3883], ["Si", 0.3677, 0.6288, 0.3925], ["Si", 0.6477, 0.3701, 0.3957], ["Si", 0.8863, 0.1111, 0.3921], ["Si", 0.6224, 0.8751, 0.3875], ["Si", 0.8744, 0.6328, 0.3833], ["Si", 0.9984, 0.2467, 0.3471], ["Si", 0.2492, 0.9992, 0.3465], ["Si", 0.0032, 0.7523, 0.3427], ["Si", 0.2475, 0.5017, 0.3463], ["Si", 0.5016, 0.255, 0.3485], ["Si", 0.7526, 0.9993, 0.3458], ["Si", 0.4965, 0.7474, 0.3467], ["Si", 0.7502, 0.4983, 0.3456], ["Si", 0.125, 0.125, 0.302], ["Si", 0.375, 0.375, 0.302], ["Si", 0.125, 0.625, 0.302], ["Si", 0.375, 0.875, 0.302], ["Si", 0.625, 0.125, 0.302], ["Si", 0.875, 0.375, 0.302], ["Si", 0.625, 0.625, 0.302], ["Si", 0.875, 0.875, 0.302], ["Si", 0.0, 0.0, 0.2589], ["Si", 0.25, 0.25, 0.2589], ["Si", 0.0, 0.5, 0.2589], ["Si", 0.25, 0.75, 0.2589], ["Si", 0.5, 0.0, 0.2589], ["Si", 0.75, 0.25, 0.2589], ["Si", 0.5, 0.5, 0.2589], ["Si", 0.75, 0.75, 0.2589], ["Si", 0.125, 0.375, 0.2157], ["Si", 0.375, 0.125, 0.2157], ["Si", 0.125, 0.875, 0.2157], ["Si", 0.375, 0.625, 0.2157], ["Si", 0.625, 0.375, 0.2157], ["Si", 0.875, 0.125, 0.2157], ["Si", 0.625, 0.875, 0.2157], ["Si", 0.875, 0.625, 0.2157], ["Si", 0.0, 0.25, 0.1726], ["Si", 0.25, 0.0, 0.1726], ["Si", 0.0, 0.75, 0.1726], ["Si", 0.25, 0.5, 0.1726], ["Si", 0.5, 0.25, 0.1726], ["Si", 0.75, 0.0, 0.1726], ["Si", 0.5, 0.75, 0.1726], ["Si", 0.75, 0.5, 0.1726], ["Si", 0.125, 0.125, 0.1294], ["Si", 0.375, 0.375, 0.1294], ["Si", 0.125, 0.625, 0.1294], ["Si", 0.375, 0.875, 0.1294], ["Si", 0.625, 0.125, 0.1294], ["Si", 0.875, 0.375, 0.1294], ["Si", 0.625, 0.625, 0.1294], ["Si", 0.875, 0.875, 0.1294], ["Si", 0.991, 0.0063, 0.0855], ["Si", 0.2484, 0.2543, 0.0841], ["Si", 0.0036, 0.4965, 0.0873], ["Si", 0.2537, 0.7503, 0.0864], ["Si", 0.4964, 0.0007, 0.0851], ["Si", 0.7492, 0.2503, 0.084], ["Si", 0.4905, 0.5045, 0.0851], ["Si", 0.7517, 0.7504, 0.0863], ["Si", 0.1204, 0.3784, 0.0394], ["Si", 0.369, 0.1243, 0.0406], ["Si", 0.1261, 0.8808, 0.0484], ["Si", 0.3711, 0.6313, 0.038], ["Si", 0.6052, 0.3662, 0.0444], ["Si", 0.8694, 0.1264, 0.0365], ["Si", 0.6262, 0.8742, 0.0437], ["Si", 0.888, 0.6282, 0.0448], ["Si", 0.0182, 0.2321, 0.9928], ["Si", 0.2208, 0.0163, 0.0012], ["Si", 0.0217, 0.7482, 0.0038], ["Si", 0.217, 0.5313, 0.9954], ["Si", 0.5087, 0.2286, 0.9959], ["Si", 0.7159, 0.0154, 0.9951], ["Si", 0.5293, 0.7344, 0.9972], ["Si", 0.6923, 0.4891, 0.9937], ["O", 0.1198, 0.1208, 0.9887], ["O", 0.2839, 0.4765, 0.8501], ["O", 0.5527, 0.0644, 0.7997], ["O", 0.971, 0.06, 0.8939], ["O", 0.1156, 0.1199, 0.5418], ["O", 0.0677, 0.965, 0.4779], ["O", 0.9735, 0.4048, 0.8668], ["Sn", 0.7562, 0.5422, 0.4991], ["O", 0.7097, 0.4099, 0.951], ["O", 0.2388, 0.8779, 0.7357], ["O", 0.6134, 0.1234, 0.9854], ["Zr", 0.0359, 0.227, 0.8845], ["Sn", 0.5633, 0.722, 0.5845], ["O", 0.3244, 0.9941, 0.5526], ["O", 0.3269, 0.3665, 0.6623], ["O", 0.785, 0.2341, 0.4833], ["Sn", 0.6203, 0.9014, 0.7544], ["O", 0.643, 0.3232, 0.6009], ["O", 0.7387, 0.952, 0.9482], ["Zr", 0.548, 0.4335, 0.7633], ["O", 0.1115, 0.6177, 0.4463], ["Sn", 0.1698, 0.0005, 0.6878], ["Sn", 0.4921, 0.9631, 0.5342], ["O", 0.5267, 0.0076, 0.7137], ["O", 0.8537, 0.7064, 0.8913], ["O", 0.5588, 0.2732, 0.7133], ["Sn", 0.3998, 0.0904, 0.8429], ["O", 0.6017, 0.4639, 0.4378], ["Sn", 0.0339, 0.2357, 0.7683], ["Zr", 0.9206, 0.8891, 0.9093], ["O", 0.6712, 0.8347, 0.6901], ["O", 0.1745, 0.5861, 0.6389], ["O", 0.7775, 0.3889, 0.6618], ["O", 0.8487, 0.1452, 0.5824], ["O", 0.9126, 0.2272, 0.7176], ["O", 0.511, 0.1287, 0.6364], ["Sn", 0.977, 0.8181, 0.6317], ["Zr", 0.2605, 0.8647, 0.9029], ["Sn", 0.85, 0.4267, 0.8196], ["Zr", 0.8785, 0.0332, 0.7111], ["Sn", 0.1751, 0.9375, 0.7929], ["O", 0.6909, 0.204, 0.8706], ["O", 0.7711, 0.4083, 0.5409], ["O", 0.2052, 0.2409, 0.9045], ["O", 0.6892, 0.6164, 0.5543], ["Sn", 0.9659, 0.7087, 0.7543], ["O", 0.185, 0.1099, 0.6302], ["Sn", 0.6529, 0.2474, 0.6598], ["Sn", 0.5872, 0.9617, 0.6513], ["O", 0.8269, 0.5302, 0.0109], ["Sn", 0.5525, 0.6832, 0.6886], ["O", 0.7406, 0.4726, 0.8697], ["O", 0.337, 0.273, 0.5722], ["O", 0.4504, 0.9674, 0.8869], ["O", 0.059, 0.3048, 0.5857], ["O", 0.4231, 0.548, 0.491], ["Sn", 0.7408, 0.4875, 0.6027], ["Zr", 0.729, 0.22, 0.5451], ["Sn", 0.9005, 0.5263, 0.9161], ["O", 0.3363, 0.7057, 0.8997], ["O", 0.0865, 0.828, 0.8978], ["O", 0.1827, 0.4873, 0.5481], ["O", 0.6362, 0.6222, 0.6331], ["O", 0.6038, 0.5326, 0.7162], ["O", 0.8695, 0.8649, 0.4458], ["Zr", 0.3105, 0.638, 0.5323], ["O", 0.96, 0.4118, 0.7679], ["Sn", 0.4224, 0.6228, 0.8532], ["O", 0.2035, 0.2602, 0.4768], ["O", 0.9473, 0.8292, 0.9702], ["O", 0.8682, 0.6108, 0.8061], ["Zr", 0.4318, 0.1468, 0.74], ["O", 0.1685, 0.8456, 0.6529], ["Sn", 0.2916, 0.7259, 0.6293], ["O", 0.6174, 0.6167, 0.9852], ["O", 0.2594, 0.4676, 0.9526], ["Zr", 0.2236, 0.4791, 0.6961], ["Zr", 0.1645, 0.9296, 0.5328], ["Sn", 0.3323, 0.3685, 0.9061], ["O", 0.317, 0.0687, 0.7845], ["O", 0.3068, 0.1213, 0.6958], ["O", 0.733, 0.788, 0.781], ["O", 0.8826, 0.6017, 0.7116], ["O", 0.3849, 0.3684, 0.4371], ["O", 0.5097, 0.8158, 0.9551], ["Sn", 0.1898, 0.2905, 0.5377], ["Zr", 0.6167, 0.3514, 0.8983], ["O", 0.4405, 0.2524, 0.8678], ["O", 0.4616, 0.9602, 0.4719], ["O", 0.4727, 0.2927, 0.951], ["O", 0.7348, 0.0803, 0.6675], ["O", 0.4219, 0.294, 0.7823], ["O", 0.5887, 0.114, 0.5365], ["Sn", 0.7509, 0.7245, 0.8393], ["O", 0.9094, 0.557, 0.6006], ["O", 0.354, 0.6421, 0.687], ["O", 0.5337, 0.5467, 0.8102], ["O", 0.9033, 0.2096, 0.8168], ["O", 0.9338, 0.8609, 0.7169], ["O", 0.5816, 0.7302, 0.8671], ["O", 0.9122, 0.4915, 0.4707], ["O", 0.0567, 0.4122, 0.6692], ["O", 0.4026, 0.6187, 0.59], ["O", 0.0716, 0.0585, 0.7466], ["Sn", 0.7231, 0.155, 0.8117], ["O", 0.1374, 0.6292, 0.7374], ["O", 0.2669, 0.9427, 0.9605], ["O", 0.4704, 0.7775, 0.5336], ["O", 0.7019, 0.3374, 0.7896], ["O", 0.4815, 0.4811, 0.8959], ["O", 0.0287, 0.9299, 0.5783], ["O", 0.3196, 0.7425, 0.8121], ["O", 0.1195, 0.6443, 0.9851], ["Sn", 0.6038, 0.8835, 0.9057], ["O", 0.2457, 0.7696, 0.486], ["Zr", 0.3397, 0.212, 0.6301], ["Sn", 0.2642, 0.3819, 0.7971], ["Sn", 0.3097, 0.7035, 0.7508], ["O", 0.213, 0.7615, 0.5693], ["O", 0.4887, 0.767, 0.743], ["O", 0.7506, 0.907, 0.8662], ["Sn", 0.9066, 0.4237, 0.7055], ["O", 0.3454, 0.508, 0.7543], ["O", 0.9909, 0.0215, 0.6574], ["O", 0.1785, 0.3367, 0.7415], ["O", 0.7092, 0.6914, 0.4684], ["O", 0.1444, 0.2522, 0.82], ["O", 0.0364, 0.8217, 0.7997], ["O", 0.2339, 0.9894, 0.8519], ["O", 0.7598, 0.0398, 0.7619], ["Sn", 0.0218, 0.1119, 0.5972], ["O", 0.6224, 0.1186, 0.4388], ["Sn", 0.0688, 0.4777, 0.6047], ["O", 0.9777, 0.2778, 0.9465], ["O", 0.4625, 0.8099, 0.6427], ["O", 0.6135, 0.9053, 0.5888]]}, "structure_after_r2scan": {"lattice_angstrom": [[10.88, 0.0, 0.0], [0.0, 10.88, 0.0], [0.0, 0.0, 31.52]], "sites_fractional": [["Si", 0.9845, 0.9547, 0.434], ["Si", 0.267, 0.2804, 0.4311], ["Si", 0.9965, 0.527, 0.431], ["Si", 0.2135, 0.7235, 0.4362], ["Si", 0.511, 0.0204, 0.4232], ["Si", 0.7386, 0.2006, 0.4352], ["Si", 0.454, 0.5, 0.4441], ["Si", 0.7652, 0.7672, 0.4271], ["Si", 0.1138, 0.3796, 0.3914], ["Si", 0.3662, 0.1333, 0.3868], ["Si", 0.126, 0.8666, 0.3886], ["Si", 0.3683, 0.6278, 0.3923], ["Si", 0.6501, 0.3686, 0.3967], ["Si", 0.8847, 0.1104, 0.3916], ["Si", 0.6226, 0.8749, 0.386], ["Si", 0.8739, 0.6327, 0.3837], ["Si", 0.9987, 0.2471, 0.3472], ["Si", 0.2482, 0.9987, 0.3457], ["Si", 0.0033, 0.7517, 0.3427], ["Si", 0.2459, 0.5, 0.3468], ["Si", 0.5042, 0.2588, 0.3479], ["Si", 0.753, 0.9992, 0.3448], ["Si", 0.4962, 0.7467, 0.3461], ["Si", 0.7494, 0.4976, 0.346], ["Si", 0.125, 0.125, 0.302], ["Si", 0.375, 0.375, 0.302], ["Si", 0.125, 0.625, 0.302], ["Si", 0.375, 0.875, 0.302], ["Si", 0.625, 0.125, 0.302], ["Si", 0.875, 0.375, 0.302], ["Si", 0.625, 0.625, 0.302], ["Si", 0.875, 0.875, 0.302], ["Si", 0.0, 0.0, 0.2589], ["Si", 0.25, 0.25, 0.2589], ["Si", 0.0, 0.5, 0.2589], ["Si", 0.25, 0.75, 0.2589], ["Si", 0.5, 0.0, 0.2589], ["Si", 0.75, 0.25, 0.2589], ["Si", 0.5, 0.5, 0.2589], ["Si", 0.75, 0.75, 0.2589], ["Si", 0.125, 0.375, 0.2157], ["Si", 0.375, 0.125, 0.2157], ["Si", 0.125, 0.875, 0.2157], ["Si", 0.375, 0.625, 0.2157], ["Si", 0.625, 0.375, 0.2157], ["Si", 0.875, 0.125, 0.2157], ["Si", 0.625, 0.875, 0.2157], ["Si", 0.875, 0.625, 0.2157], ["Si", 0.0, 0.25, 0.1726], ["Si", 0.25, 0.0, 0.1726], ["Si", 0.0, 0.75, 0.1726], ["Si", 0.25, 0.5, 0.1726], ["Si", 0.5, 0.25, 0.1726], ["Si", 0.75, 0.0, 0.1726], ["Si", 0.5, 0.75, 0.1726], ["Si", 0.75, 0.5, 0.1726], ["Si", 0.125, 0.125, 0.1294], ["Si", 0.375, 0.375, 0.1294], ["Si", 0.125, 0.625, 0.1294], ["Si", 0.375, 0.875, 0.1294], ["Si", 0.625, 0.125, 0.1294], ["Si", 0.875, 0.375, 0.1294], ["Si", 0.625, 0.625, 0.1294], ["Si", 0.875, 0.875, 0.1294], ["Si", 0.9923, 0.0049, 0.0862], ["Si", 0.2493, 0.2548, 0.0844], ["Si", 0.0022, 0.4962, 0.0871], ["Si", 0.2558, 0.7485, 0.0869], ["Si", 0.4975, 0.001, 0.0852], ["Si", 0.7519, 0.2489, 0.0839], ["Si", 0.495, 0.5018, 0.0846], ["Si", 0.7519, 0.7494, 0.0859], ["Si", 0.1209, 0.3781, 0.0395], ["Si", 0.3751, 0.1298, 0.0407], ["Si", 0.1315, 0.8835, 0.0499], ["Si", 0.3735, 0.6284, 0.0384], ["Si", 0.6171, 0.3708, 0.0428], ["Si", 0.8715, 0.123, 0.0366], ["Si", 0.6257, 0.8738, 0.0434], ["Si", 0.8913, 0.6314, 0.0451], ["Si", 0.0215, 0.2285, 0.995], ["Si", 0.2263, 0.0196, 0.0044], ["Si", 0.0297, 0.7497, 0.0067], ["Si", 0.2207, 0.5292, 0.9967], ["Si", 0.5174, 0.2317, 0.9964], ["Si", 0.7171, 0.0143, 0.9961], ["Si", 0.5279, 0.7329, 0.9983], ["Si", 0.7024, 0.4968, 0.9915], ["O", 0.1245, 0.1199, 0.9883], ["O", 0.2839, 0.4722, 0.8495], ["O", 0.5561, 0.0774, 0.8029], ["O", 0.9706, 0.0532, 0.8948], ["O", 0.1118, 0.1162, 0.5425], ["O", 0.0617, 0.9647, 0.4778], ["O", 0.9576, 0.3934, 0.8702], ["Sn", 0.7405, 0.5358, 0.4942], ["O", 0.7266, 0.427, 0.9461], ["O", 0.24, 0.872, 0.7359], ["O", 0.6183, 0.1243, 0.984], ["Zr", 0.035, 0.219, 0.8871], ["Sn", 0.5744, 0.7264, 0.5833], ["O", 0.3176, 0.9941, 0.5476], ["O", 0.3268, 0.3584, 0.6623], ["O", 0.788, 0.2158, 0.4835], ["Sn", 0.6359, 0.873, 0.7528], ["O", 0.6394, 0.3112, 0.6012], ["O", 0.7404, 0.9471, 0.9492], ["Zr", 0.5481, 0.4237, 0.7627], ["O", 0.1105, 0.6156, 0.4476], ["Sn", 0.1742, 0.9947, 0.6898], ["Sn", 0.4774, 0.9647, 0.5232], ["O", 0.5392, 0.9903, 0.7166], ["O", 0.8635, 0.6853, 0.897], ["O", 0.5633, 0.2588, 0.7137], ["Sn", 0.4059, 0.0889, 0.8456], ["O", 0.6055, 0.4631, 0.441], ["Sn", 0.0358, 0.231, 0.7674], ["Zr", 0.9251, 0.8792, 0.911], ["O", 0.6768, 0.8125, 0.691], ["O", 0.1778, 0.58, 0.6365], ["O", 0.7781, 0.3825, 0.6603], ["O", 0.8526, 0.1528, 0.5839], ["O", 0.9062, 0.2271, 0.7181], ["O", 0.5173, 0.1153, 0.6379], ["Sn", 0.9811, 0.8165, 0.6312], ["Zr", 0.2666, 0.8638, 0.908], ["Sn", 0.8526, 0.4246, 0.8197], ["Zr", 0.8854, 0.0288, 0.7131], ["Sn", 0.2032, 0.9049, 0.7998], ["O", 0.7043, 0.2213, 0.8681], ["O", 0.7384, 0.3973, 0.5358], ["O", 0.2087, 0.2359, 0.9037], ["O", 0.6899, 0.6129, 0.552], ["Sn", 0.968, 0.7038, 0.7568], ["O", 0.1846, 0.1069, 0.6335], ["Sn", 0.6589, 0.2376, 0.66], ["Sn", 0.5997, 0.9501, 0.6531], ["O", 0.8384, 0.5461, 0.0048], ["Sn", 0.5515, 0.6684, 0.6857], ["O", 0.7199, 0.4929, 0.8584], ["O", 0.3393, 0.2601, 0.5739], ["O", 0.4618, 0.9649, 0.8879], ["O", 0.0695, 0.2987, 0.5886], ["O", 0.4254, 0.5495, 0.4915], ["Sn", 0.7324, 0.4764, 0.5985], ["Zr", 0.7279, 0.2077, 0.5438], ["Sn", 0.947, 0.5262, 0.9234], ["O", 0.3299, 0.7015, 0.8975], ["O", 0.094, 0.8259, 0.8982], ["O", 0.184, 0.4809, 0.5479], ["O", 0.6296, 0.6069, 0.6305], ["O", 0.5993, 0.5173, 0.7138], ["O", 0.8665, 0.8654, 0.4456], ["Zr", 0.3054, 0.6306, 0.5315], ["O", 0.9629, 0.4071, 0.7687], ["Sn", 0.4219, 0.6154, 0.8545], ["O", 0.2147, 0.2522, 0.4783], ["O", 0.9543, 0.8251, 0.971], ["O", 0.8896, 0.6083, 0.8094], ["Zr", 0.4428, 0.1308, 0.7426], ["O", 0.1739, 0.8435, 0.6526], ["Sn", 0.2938, 0.7234, 0.6273], ["O", 0.6185, 0.6187, 0.984], ["O", 0.2576, 0.467, 0.952], ["Zr", 0.2214, 0.4721, 0.6947], ["Zr", 0.1573, 0.9246, 0.5308], ["Sn", 0.3367, 0.3623, 0.9085], ["O", 0.3259, 0.0512, 0.7872], ["O", 0.3199, 0.1057, 0.697], ["O", 0.7311, 0.7626, 0.7867], ["O", 0.8758, 0.5963, 0.7154], ["O", 0.3884, 0.3679, 0.4383], ["O", 0.5019, 0.8093, 0.9547], ["Sn", 0.194, 0.2825, 0.5388], ["Zr", 0.6249, 0.3624, 0.8972], ["O", 0.4436, 0.2537, 0.8677], ["O", 0.4394, 0.9593, 0.4632], ["O", 0.4829, 0.2968, 0.9505], ["O", 0.7415, 0.0727, 0.6693], ["O", 0.4177, 0.289, 0.7798], ["O", 0.5932, 0.0909, 0.538], ["Sn", 0.7519, 0.6926, 0.8459], ["O", 0.903, 0.5379, 0.5945], ["O", 0.3547, 0.6343, 0.6838], ["O", 0.5172, 0.5424, 0.8071], ["O", 0.9071, 0.1972, 0.8147], ["O", 0.9275, 0.8535, 0.7199], ["O", 0.5784, 0.7208, 0.8687], ["O", 0.9073, 0.4933, 0.4718], ["O", 0.05, 0.4165, 0.6696], ["O", 0.4069, 0.624, 0.5866], ["O", 0.0701, 0.0618, 0.7401], ["Sn", 0.7269, 0.1536, 0.8101], ["O", 0.1362, 0.6276, 0.7357], ["O", 0.2735, 0.9425, 0.9641], ["O", 0.4832, 0.7869, 0.533], ["O", 0.7079, 0.3347, 0.7863], ["O", 0.4805, 0.4806, 0.8962], ["O", 0.0257, 0.9262, 0.578], ["O", 0.3151, 0.7483, 0.8084], ["O", 0.1262, 0.6462, 0.986], ["Sn", 0.6081, 0.8725, 0.9081], ["O", 0.2455, 0.7657, 0.4861], ["Zr", 0.346, 0.202, 0.6323], ["Sn", 0.2637, 0.3788, 0.7963], ["Sn", 0.311, 0.6964, 0.7471], ["O", 0.2124, 0.7594, 0.5686], ["O", 0.4913, 0.7505, 0.741], ["O", 0.7581, 0.8802, 0.8696], ["Sn", 0.8998, 0.4198, 0.7066], ["O", 0.3392, 0.5042, 0.7519], ["O", 0.9884, 0.0074, 0.6567], ["O", 0.1773, 0.3328, 0.7403], ["O", 0.7035, 0.6945, 0.4674], ["O", 0.1445, 0.251, 0.8193], ["O", 0.0434, 0.8221, 0.7999], ["O", 0.2432, 0.9859, 0.8566], ["O", 0.7611, 0.0225, 0.7634], ["Sn", 0.0231, 0.1073, 0.5985], ["O", 0.6157, 0.1148, 0.4414], ["Sn", 0.0655, 0.4725, 0.6046], ["O", 0.982, 0.2734, 0.9476], ["O", 0.4651, 0.807, 0.6412], ["O", 0.6601, 0.8833, 0.5982]]}, "definitions": "The barrier for holes is the channel's valence edge less the insulator's, and that for electrons is the insulator's conduction edge less the channel's. By our own rule, the glass's valence edge passes over one filled level for every 20 anions, which in oxides usually puts it 0.2 to 0.7 eV under the highest, and with nitrogen can put it further. Its conduction edge passes over up to as many empty levels that are spread over fewer than ten atoms.", "notes_on_the_results": {"why_null": "Most of this design's stacks have no gap, so charge can cross their interfaces and pin the line-up. The mean barriers are left null, as are those of each stack with no gap."}, "run_times": ["r²SCAN and HSE06 on the channel's crystal in our DFT code (8 atoms): 26 s on 16 vCPUs (Intel Xeon).", "melt, quench and vibrations of the glass with PET-MAD, 6 runs (108 atoms): 1,077 to 2,449 s each on 4 vCPUs (AMD EPYC, Intel Xeon).", "r²SCAN relaxation of the glass in our DFT code, 6 runs (108 atoms): 269 to 759 s each on 16 vCPUs (AMD EPYC, Intel Xeon).", "levels of the glass in our DFT code, once with HSE06 and twice with dielectric-dependent PBE0, 6 runs (108 atoms): 345 to 586 s each on 16 vCPUs (AMD EPYC, Intel Xeon).", "melt and quench of the insulator on the channel with PET-MAD, 10 runs (224 atoms): 591 to 1,166 s each on 16 vCPUs (AMD EPYC, Intel Xeon).", "r²SCAN relaxation of the stack in our DFT code, 10 runs (224 atoms): 145 to 538 s each on 16 vCPUs (AMD EPYC, Intel Xeon)."]}